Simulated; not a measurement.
{"material": "A free film of monoclinic (P2₁/c) Hf0.5Zr0.5O2 with (-111) faces, 6 layers of cations thick, at its crystal's own lattice, bare, doped with 1 × (1 Mg for Hf and 1 O vacancy) in the cell", "series": ["A free film of monoclinic (P2₁/c) Hf0.5Zr0.5O2 with (-111) faces, 6 layers of cations thick, at its crystal's own lattice, bare, doped with 1 × (a dopant's neutral group) in the cell. What changes is the dopant.", "A free film of a compound in the phase monoclinic (P2₁/c) with (-111) faces, 6 layers of cations thick, at its crystal's own lattice, bare, doped with 1 × (1 Mg for the host's cation and 1 O vacancy) in the cell. What changes is the compound.", "A free film of Hf0.5Zr0.5O2, 6 layers of cations thick, with 4 in each, at its crystal's own lattice, doped with 1 × (1 Mg for Hf and 1 O vacancy) in the cell. What changes is the phase and its face."], "method": "Plane-wave PAW DFT in VASP 6.6.1, with static nuclei and a 600 eV cutoff, on a neutral periodic film of Zr12Hf11MgO47 with 14 Å of vacuum and a dipole correction. It was cut from the crystal's r²SCAN+rVV10 structure (indexed on a cell of 5.107, 5.209 and 5.268 Å at 90.0°, 99.2° and 90.0°), with a face of 6.726 × 7.295 Å at 63.6°. Hf and Zr fill alternate planes, which cross the film. Energies are on a 1×2 k-mesh that is shifted off Γ. Levels are on a 2×2 one with Γ, which can miss a band's edge, and so are HSE06's energies, as differences from r²SCAN+rVV10's. One-shot HSE06 is HSE06's energy and levels on r²SCAN+rVV10's orbitals, without self-consistency. There is no vibrational energy, substrate or electrode. The cell has 24 cation sites, 4 in each layer, so the dopants aren't dilute. At each depth the learned potential PET-MAD, with an electrostatic term of ours, searched their sites and surroundings, from the undoped film's r²SCAN+rVV10 structure. The dopants stay in the named layers of cations, or for an anion beside them, and anything that only balances their charge may lie about a layer further. The middle is only 2 layers under a face's, so it isn't the bulk. It is both central layers, which dopants may share, so the sign of the vacuum's step there can depend on which the search took. A dopant may also take a Zr's place, and that Zr then takes a nearby Hf's in its layer. r²SCAN+rVV10 relaxed the lowest few, with every atom free and steps from PET-MAD, and the other functionals' values are single points on the lowest that keeps the phase, or failing that the lowest. For the solution energy the undoped film takes up 1 cation of rock-salt MgO and gives off 1 cation of monoclinic HfO2. By our own mark, a doped film keeps its phase if the bonds of the half of its cations that lie furthest from the dopants are, as vectors, within 0.16 Å of the undoped film's on average.", "known_errors": ["r²SCAN+rVV10's segregation energies, against 4 estimated from annealed surfaces (Y in ZrO2 and Al2O3, Ca in MgO and Mg in Al2O3): 143% off on average (our mark is 50%), and 3 are too large in size; 4 of 4 have the right sign. This missed our marks. Their trends across dopants, and the solution energies, are unchecked.", "The crystals' ionisation energies in HSE06, one-shot or self-consistent, against 9 from photoemission on oxides and GaN: 7% off on average (our mark is 10%), and 3 are too large in size; the changes between them are 71% off (mark 50%), and 24 of 27 go the right way. This missed our marks.", "A search with twice the effort, from another seed, found a lower form, by over 0.05 eV a cell, in 3 of 35 of the dopants' depths that keep their phase. The largest gain was 1.05 eV a cell, or 70% of their mean solution energy.", "In PBEsol, Quantum ESPRESSO's energies for each area differ from VASP's by 1.1% on average, in 82 of our bare films.", "On average over the 306 of our bare Hf0.5Zr0.5O2 films that had both, one-shot HSE06 differs from self-consistent HSE06 by 0.2% in the energy for each area, +0.05 eV (+0.6%) in the ionisation energy and +0.13 eV (+2.4%) in the gap.", "A dopant's own empty level may be further off. One-shot gaps are wider than self-consistent ones by 10% in TiO2, 32% in CeO2, and within 5% of them in our other compounds that had both.", "A doped film often has several nearly tied forms, and which is lowest can change the vacuum's step by 1 eV, or as much as its whole size."], "doubts": ["Some of these results are doubtful; see the notes after them."], "thickness_at_the_crystal's_density_nm": 1.89, "segregation_energy_eV_per_Mg": {"about": "The film's energy with the dopants there, over that with them in its middle.", "in the top layer": {"r²SCAN+rVV10": -1.786, "r²SCAN": -1.665, "PBEsol": -1.625, "LDA": -1.781, "one-shot HSE06": -1.622, "methods_agree_on_the_sign": "yes"}, "in the second layer": {"r²SCAN+rVV10": -0.729, "r²SCAN": -0.636, "PBEsol": -0.661, "LDA": -0.814, "one-shot HSE06": -0.641, "methods_agree_on_the_sign": "yes"}}, "about_the_edges": "Against the vacuum beside each face. The film's own edges are its last filled and first empty levels, wherever in the film they lie.", "the_undoped_film's_own_edges_eV": {"r²SCAN+rVV10": {"top": {"ionisation_energy": 6.82, "electron_affinity": 2.87}, "bottom": {"ionisation_energy": 6.84, "electron_affinity": 2.89}, "gap": 3.95}, "one-shot HSE06": {"top": {"ionisation_energy": 7.57, "electron_affinity": 2.43}, "bottom": {"ionisation_energy": 7.59, "electron_affinity": 2.44}, "gap": 5.15}}, "about_the_sites": "Coordinations are Hoppe's effective ones, with their weighted bond lengths, and charges are Bader's. A vacancy's place is the undoped film's O site that is left over when the others are paired with the doped film's anions. Those often move so that two or more sites share the vacancy, and another of them, a few Å away, could then as well have been given.", "with_the_dopants": {"in the top layer": {"search": "PET-MAD relaxed 575 starts, of which 0 left the phase, and r²SCAN+rVV10 relaxed 2. Of PET-MAD's starts, 3 came from the forms that like dopants or hosts take. The others ended +0.28 eV from this one.", "r²SCAN+rVV10_change_in_the_bonds_far_from_them_A": 0.01, "that_change_in_each_layer_from_the_top_A": [0.44, 0.09, 0.04, 0.02, 0.01, 0.01], "solution_energy_eV_per_Mg": {"r²SCAN+rVV10": 0.323, "r²SCAN": 0.309, "PBEsol": 0.266, "LDA": 0.316, "one-shot HSE06": 0.261, "methods_agree_on_the_sign": "yes"}, "change_from_the_undoped_film_in_the_top's_vacuum_over_the_bottom's_eV": {"r²SCAN+rVV10": -0.25, "r²SCAN": -0.25, "PBEsol": -0.25, "LDA": -0.26}, "the_film's_own_edges_eV": {"r²SCAN+rVV10": {"top": {"ionisation_energy": 6.57, "electron_affinity": 2.62}, "bottom": {"ionisation_energy": 6.83, "electron_affinity": 2.88}, "gap": 3.95}, "one-shot HSE06": {"top": {"ionisation_energy": 7.32, "electron_affinity": 2.17}, "bottom": {"ionisation_energy": 7.58, "electron_affinity": 2.43}, "gap": 5.15}}, "r²SCAN+rVV10_sites": [{"what": "Mg", "depth_under_the_top_layer_A": -0.1, "coordination": 3.9, "bond_A": 2.034, "bader_charge_e": 1.7}, {"what": "O vacancy", "depth_under_the_top_layer_A": -1.32, "distances_to_those_before_A": [2.35]}]}, "in the second layer": {"search": "PET-MAD relaxed 676 starts, of which 0 left the phase, and r²SCAN+rVV10 relaxed 6. Of PET-MAD's starts, 9 came from the forms that like dopants or hosts take. The others ended +0.11, +0.38, +0.38, +0.45 and +0.54 eV from this one.", "r²SCAN+rVV10_change_in_the_bonds_far_from_them_A": 0.05, "that_change_in_each_layer_from_the_top_A": [0.81, 0.34, 0.15, 0.07, 0.04, 0.03], "solution_energy_eV_per_Mg": {"r²SCAN+rVV10": 1.38, "r²SCAN": 1.338, "PBEsol": 1.23, "LDA": 1.284, "one-shot HSE06": 1.242, "methods_agree_on_the_sign": "yes"}, "change_from_the_undoped_film_in_the_top's_vacuum_over_the_bottom's_eV": {"r²SCAN+rVV10": -0.7, "r²SCAN": -0.7, "PBEsol": -0.65, "LDA": -0.66}, "the_film's_own_edges_eV": {"r²SCAN+rVV10": {"top": {"ionisation_energy": 6.11, "electron_affinity": 2.22}, "bottom": {"ionisation_energy": 6.83, "electron_affinity": 2.94}, "gap": 3.89}, "one-shot HSE06": {"top": {"ionisation_energy": 6.86, "electron_affinity": 1.8}, "bottom": {"ionisation_energy": 7.58, "electron_affinity": 2.51}, "gap": 5.07}}, "r²SCAN+rVV10_sites": [{"what": "Mg", "depth_under_the_top_layer_A": 2.75, "coordination": 6.1, "bond_A": 2.169, "bader_charge_e": 1.72}, {"what": "O vacancy", "depth_under_the_top_layer_A": -0.54, "distances_to_those_before_A": [4.67]}]}, "in the middle": {"search": "PET-MAD relaxed 619 starts, of which 1 left the phase, and r²SCAN+rVV10 relaxed 5. Of PET-MAD's starts, 6 came from the forms that like dopants or hosts take. The others ended +0.02, +0.02, +0.02 and +0.08 eV from this one.", "r²SCAN+rVV10_change_in_the_bonds_far_from_them_A": 0.04, "that_change_in_each_layer_from_the_top_A": [0.1, 0.15, 0.42, 0.05, 0.02, 0.01], "solution_energy_eV_per_Mg": {"r²SCAN+rVV10": 2.109, "r²SCAN": 1.974, "PBEsol": 1.891, "LDA": 2.097, "one-shot HSE06": 1.883, "methods_agree_on_the_sign": "yes"}, "change_from_the_undoped_film_in_the_top's_vacuum_over_the_bottom's_eV": {"r²SCAN+rVV10": -0.16, "r²SCAN": -0.16, "PBEsol": -0.14, "LDA": -0.14}, "the_film's_own_edges_eV": {"r²SCAN+rVV10": {"top": {"ionisation_energy": 6.66, "electron_affinity": 3.12}, "bottom": {"ionisation_energy": 6.83, "electron_affinity": 3.3}, "gap": 3.54}, "one-shot HSE06": {"top": {"ionisation_energy": 7.41, "electron_affinity": 2.66}, "bottom": {"ionisation_energy": 7.59, "electron_affinity": 2.83}, "gap": 4.76}}, "r²SCAN+rVV10_sites": [{"what": "Mg", "depth_under_the_top_layer_A": 6.45, "coordination": 5.8, "bond_A": 2.126, "bader_charge_e": 1.7}, {"what": "O vacancy", "depth_under_the_top_layer_A": 6.06, "distances_to_those_before_A": [2.21]}]}}, "r²SCAN+rVV10_structure_with_the_dopants_in_the_top_layer": {"cell_A": [[6.726, 0.0, 0.0], [3.239, 6.537, 0.0], [0.0, 0.0, 31.8]], "fractional_positions": {"O": "0.3950 0.4629 0.7796; 0.8300 0.9913 0.7787; 0.0933 0.1597 0.7666; 0.8169 0.5395 0.7651; 0.4891 0.1623 0.7304; 0.0478 0.6903 0.7251; 0.4348 0.7977 0.7195; 0.7806 0.2499 0.6965; 0.1466 0.3534 0.6838; 0.7101 0.8766 0.6754; 0.3910 0.5203 0.6595; 0.1165 0.9014 0.6536; 0.7922 0.5482 0.6350; 0.3537 0.0702 0.6297; 0.7209 0.1801 0.6174; 0.0889 0.6033 0.5947; 0.4503 0.7240 0.5844; 0.0083 0.2480 0.5779; 0.6937 0.8929 0.5624; 0.4178 0.2693 0.5509; 0.0952 0.9191 0.5357; 0.6586 0.4402 0.5298; 0.0133 0.5602 0.5175; 0.3955 0.9671 0.4965; 0.7548 0.0916 0.4850; 0.3115 0.6166 0.4783; 0.9973 0.2615 0.4636; 0.7205 0.6365 0.4502; 0.3991 0.2869 0.4368; 0.9615 0.8088 0.4305; 0.3167 0.9310 0.4183; 0.6979 0.3349 0.3970; 0.0615 0.4574 0.3859; 0.6143 0.9859 0.3790; 0.3045 0.6279 0.3653; 0.0252 0.0058 0.3512; 0.7073 0.6551 0.3375; 0.2654 0.1787 0.3307; 0.6212 0.2898 0.3185; 0.0133 0.6974 0.2986; 0.3659 0.8316 0.2878; 0.9177 0.3577 0.2815; 0.5994 0.9986 0.2578; 0.3315 0.3595 0.2476; 0.0234 0.0320 0.2378; 0.5642 0.5413 0.2344; 0.9394 0.6710 0.2204", "Zr": "0.7207 0.2901 0.7596; 0.7105 0.8338 0.7417; 0.0361 0.6593 0.6576; 0.9911 0.2115 0.6454; 0.3374 0.0299 0.5596; 0.2956 0.5815 0.5457; 0.6404 0.3990 0.4602; 0.5979 0.9488 0.4466; 0.9447 0.7683 0.3610; 0.9011 0.3205 0.3478; 0.2425 0.1354 0.2653; 0.1938 0.6859 0.2475", "Mg": "0.1642 0.8675 0.7548", "Hf": "0.1732 0.3844 0.7504; 0.5090 0.2128 0.6665; 0.4674 0.7631 0.6558; 0.8094 0.5842 0.5677; 0.7710 0.1329 0.5540; 0.1155 0.9519 0.4681; 0.0734 0.5022 0.4550; 0.4185 0.3194 0.3697; 0.3821 0.8650 0.3549; 0.7302 0.6851 0.2660; 0.6828 0.2436 0.2570"}}, "notes_on_the_results": {"doubts": ["With the dopants in the second layer, the O vacancy has ended at or partly at the top face, so the values there include its own segregation."]}, "run_times": ["a crystal's r²SCAN+rVV10 relaxation in VASP, with steps from PET-MAD, 2 runs (12 atoms): 255 to 473 s each on 16 vCPUs (AMD EPYC).", "a search of the faces with the learned potential PET-MAD, 2 runs (72 atoms): 281 to 416 s each on 16 vCPUs (AMD EPYC, Intel Xeon).", "a film's r²SCAN+rVV10 relaxation in VASP, with steps from PET-MAD, 14 runs (71 to 72 atoms): 765 to 1,482 s each on 16 vCPUs (AMD EPYC, Intel Xeon).", "a search of the dopants' sites with the learned potential PET-MAD, 12 runs (71 atoms): 215 to 1,902 s each on 32 vCPUs (AMD EPYC, Intel Xeon).", "a search of the dopants' sites with the learned potential PET-MAD, 4 runs (71 atoms): 29 to 121 s each on 8 vCPUs (AMD EPYC, Intel Xeon).", "a film's single points in VASP, in r²SCAN+rVV10, r²SCAN, PBEsol and the LDA, with Bader's charges by critic2, 4 runs (71 to 72 atoms): 1,475 to 2,151 s each on 16 vCPUs (AMD EPYC, Intel Xeon).", "a film's one-shot HSE06 single point in VASP, after one in r²SCAN+rVV10, 4 runs (71 to 72 atoms): 952 to 1,073 s each on 32 vCPUs (AMD EPYC, Intel Xeon).", "a crystal's single points in VASP, in r²SCAN+rVV10, r²SCAN, PBEsol and the LDA, with Bader's charges by critic2, 2 runs (2 to 12 atoms): 78 to 233 s each on 8 vCPUs (AMD EPYC).", "a crystal's one-shot HSE06 single point in VASP, after one in r²SCAN+rVV10, 3 runs (2 to 12 atoms): 25 to 269 s each on 8 vCPUs (AMD EPYC).", "a crystal's r²SCAN+rVV10 relaxation in VASP, with steps from PET-MAD (2 atoms): 70 s on 8 vCPUs (AMD EPYC).", "a crystal's single points in VASP, in r²SCAN+rVV10, r²SCAN, PBEsol and the LDA, with Bader's charges by critic2 (12 atoms): 176 s on 16 vCPUs (AMD EPYC)."]}